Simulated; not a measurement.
{"formula": "Li4FeNbTe2O12", "space_group": "P1", "property": "refractive index and optical absorption", "method": {"name": "r²SCAN+U by independent particles, moved to HSE06's gap, without excitons, local fields, phonons or spin–orbit coupling", "program": "dft", "known_error": "We have no test on magnets, and in our tests on 54 other crystals with direct gaps over 1.2 eV, it missed the refractive index measured below the gap by 3% on average."}, "notes": ["In a magnet one shift for all transitions is crude, and those within an ion's own shell, which colour many such crystals, are missing. If p, d or f levels of Te form a band edge, spin–orbit coupling mixes them, which can brighten a weak or forbidden transition, though not one that parity forbids, and can shrink the spread between polarisations.", "The onsets share the error of HSE06's gap. In our tests on 44 magnetic insulators of 3d metals, HSE06 missed the measured gap, mostly an edge of absorption, by 0.7 eV on average, and was usually too wide.", "The remaining notes are on the crystal's structure and ground state.", "In our tests on oxides, the gap in r²SCAN with a U missed measured ones by 0.5 eV on average, and was about as often too wide as too narrow.", "r²SCAN+U can choose the wrong magnetic order, or give one to a crystal that really has none."], "caution": "The crystal's structure or ground state is in some doubt; see the notes after the results.", "structure": {"cell": {"a": 5.09, "b": 5.394, "c": 7.419, "alpha": 85.56, "beta": 89.89, "gamma": 89.93}, "sites": [["Li", "1a", 0, 0, 0], ["Li", "1a", 0.0044, 0.0303, 0.5373], ["Li", "1a", 0.5013, 0.3637, 0.9437], ["Li", "1a", 0.5076, 0.4785, 0.5261], ["Fe", "1a", 0.0031, 0.4442, 0.7315], ["Nb", "1a", 0.5035, 0.9204, 0.2369], ["Te", "1a", 0.0039, 0.4284, 0.2288], ["Te", "1a", 0.4997, 0.9219, 0.7334], ["O", "1a", 0.1286, 0.4082, 0.9893], ["O", "1a", 0.1884, 0.1119, 0.2891], ["O", "1a", 0.2001, 0.7447, 0.6587], ["O", "1a", 0.3151, 0.2241, 0.6688], ["O", "1a", 0.3181, 0.603, 0.2936], ["O", "1a", 0.3774, 0.9294, 0.98], ["O", "1a", 0.6313, 0.9142, 0.4824], ["O", "1a", 0.6694, 0.6089, 0.7825], ["O", "1a", 0.704, 0.2296, 0.16], ["O", "1a", 0.8045, 0.1045, 0.7866], ["O", "1a", 0.8238, 0.7342, 0.1628], ["O", "1a", 0.8786, 0.4073, 0.4686]], "relaxed_in": "r²SCAN+U (U = 2.5 eV on Fe)", "starting_structure": "a calculated one from the Alexandria database"}, "values": {"refractive_index_at_long_wavelengths": 2.06, "electronic_permittivity": 4.26, "refractive_index_at_589_nm": 2.13, "refractive_index_at_589_nm_by_polarisation": {"along a": 2.12, "at 36° from c": 2.12, "at 32° from b": 2.16}, "birefringence_at_long_wavelengths": 0.032, "birefringence_at_589_nm": 0.039, "abbe_number": 21, "onset_of_direct_absorption_at_1_per_μm_eV": 3.83, "onset_above_band_gap_eV": 0.44, "onset_of_direct_absorption_at_10_per_μm_eV": 4.33, "direct_absorption_at_589_nm_per_μm": 0, "efficiency_of_an_ideal_solar_cell_0.5_μm_thick_by_direct_absorption_percent": 0.4}, "ground_state": {"method": "r²SCAN+U", "program": "dft", "energy_above_hull_meV_per_atom": 13, "magnetic_order": "antiferromagnetic"}, "notes_on_the_results": {"notes": ["Every transition is moved up by 1.00 eV, which makes the least direct gap 3.41 eV, as in HSE06. That is also its band gap, to within 0.02 eV. The calculated cell, of 40 atoms, is nearly 4 copies of a smaller one, whose bands it folds together, so the least direct gap here may be an indirect gap of that smaller cell.", "The transition across r²SCAN+U's least direct gap is forbidden or nearly so: its Kane energy 2|p|²/m is under 0.01 eV. The first transition at that point whose mean Kane energy is 1 eV or more lies 2.41 eV higher.", "Direct absorption that is under 1 per μm, but can still matter in a thick piece, begins at the least direct gap of 3.41 eV.", "Some polarisation reaches 1 per μm at 3.68 eV, and at 3.90 eV all of them do, a spread of 0.22 eV. The first polarisation lies at 44° from b and the last at 26° from c, 85° apart.", "Up to 10 eV, the mean ε₂, smoothed by 0.1 eV, has a peak of 4.8 at 5.6 eV.", "The remaining notes are on the crystal's structure and ground state.", "The crystal's relaxation moved far from the starting structure."]}, "run_times": {"this_property": ["HSE06 single point (40 atoms, 16 k-points, spin-polarised): 92 s on 16 vCPUs (AMD EPYC).", "r²SCAN+U single point with independent-particle optics (40 atoms, 96 k-points, 48-point k-mesh for the optics, 263 bands, k·p interpolation between the k-points, spin-polarised): 3.1 min on 16 vCPUs (AMD EPYC).", "r²SCAN+U single point with independent-particle optics (40 atoms, 96 k-points, 1 k-point for the optics, 73 empty bands, spin-polarised): 3.5 min on 16 vCPUs (AMD EPYC).", "Together these used 2.2 vCPU-hours."]}}